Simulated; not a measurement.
{"formula": "IrCuGa3", "space_group": "C2/m", "property": "plasma frequency and Fermi velocity", "method": {"name": "r²SCAN", "program": "The DFT code and BoltzTraP2 26.3.1", "known_error": "In our tests on 28 metals, its plasma frequencies missed the measured ones by 13% in the median and were mostly too high, most of all in the magnets Fe and FeSn, at 1.7 and 2.6 times the measured."}, "notes": ["BoltzTraP2 interpolated the bands from 418 irreducible k-points. The sums over the Fermi surface are at 300 K, without spin–orbit coupling. The plasma frequency is Drude's, unscreened. All electrons are taken to have one mean free path λ, which isn't calculated. Correlations that make electrons heavier are left out."], "structure": {"cell": {"a": 12.254, "b": 4.238, "c": 7.201, "beta": 124.46}, "sites": [["Ir", "4i", 0.1727, 0, 0.3374], ["Cu", "4i", 0.3191, 0, 0.1527], ["Ga", "4i", 0.0718, 0, 0.9083], ["Ga", "4i", 0.2602, 0, 0.7581], ["Ga", "4i", 0.4337, 0, 0.6052]], "relaxed_in": "r²SCAN", "starting_structure": "a calculated one from the Alexandria database"}, "values": {"plasma_frequency_eV": 4.4, "rms_fermi_velocity_1e5_m_per_s": 6.86, "resistivity_times_mean_free_path_1e-16_ohm_m2": 18.1, "lowest_plasma_frequency_eV": 3.56, "highest_plasma_frequency_eV": 5.16, "resistivity_times_mean_free_path_along_best_axis_1e-16_ohm_m2": 13.5, "resistivity_times_mean_free_path_along_worst_axis_1e-16_ohm_m2": 28.3}, "ground_state": {"method": "r²SCAN", "program": "dft", "energy_above_hull_meV_per_atom": 58, "magnetic_order": "none"}, "notes_on_the_results": {"notes": ["The plasma frequency is 5.16 eV along b, 4.33 at 5° from [10−1] and 3.56 at 25° from the normal to the ab plane, with a root mean square of 4.40. On their own k-mesh, these sums have 0.24 states per eV and atom at the Fermi level.", "The resistivity times λ is 13.5 × 10⁻¹⁶ Ω m² along b, 17.8 at 5° from [10−1] and 28.3 at 25° from the normal to the ab plane, with a harmonic mean of 18.1."]}, "run_times": {"this_property": ["r²SCAN single point with band energies, 3 runs (10 atoms, 288 k-points): from 9 s (bands at 152 k-points) to 19 s (bands at 320 k-points) on 16 vCPUs (AMD EPYC), summing to 45 s.", "BoltzTraP2, band interpolation and Boltzmann transport, 2 runs (10 atoms, 5 bands): 9 s (152 irreducible k-points) and 10 s (418 irreducible k-points) on 4 vCPUs (AMD EPYC).", "Together these used 13 vCPU-minutes."]}}